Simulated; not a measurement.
{"formula": "Mn5Sn", "space_group": "Cmmm", "property": "plasma frequency and Fermi velocity", "method": {"name": "r²SCAN", "program": "The DFT code and BoltzTraP2 26.3.1", "known_error": "In our tests on 28 metals, its plasma frequencies missed the measured ones by 13% in the median and were mostly too high, most of all in the magnets Fe and FeSn, at 1.7 and 2.6 times the measured."}, "notes": ["BoltzTraP2 interpolated the bands from 486 irreducible k-points. The sums over the Fermi surface are at 300 K, without spin–orbit coupling. The plasma frequency is Drude's, unscreened. All electrons are taken to have one mean free path λ, which isn't calculated. Correlations that make electrons heavier are left out.", "These are the figures of the magnetic order that is given, and can change much with that order.", "The remaining notes are on the crystal's structure and ground state.", "r²SCAN can give a metal moments that are too large, or that the real one lacks, and can choose the wrong order.", "r²SCAN's large moments on Mn made several metals' volumes over 5% too large in our tests."], "values": {"plasma_frequency_eV": 3.49, "rms_fermi_velocity_1e5_m_per_s": 4.02, "resistivity_times_mean_free_path_1e-16_ohm_m2": 17.2, "lowest_plasma_frequency_eV": 2.62, "highest_plasma_frequency_eV": 3.85, "resistivity_times_mean_free_path_along_best_axis_1e-16_ohm_m2": 14.6, "resistivity_times_mean_free_path_along_worst_axis_1e-16_ohm_m2": 25.6}, "structure": {"cell": {"a": 4.06, "b": 11.736, "c": 4.064}, "sites": [["Mn", "2a", 0, 0, 0], ["Mn", "4i", 0, 0.3273, 0], ["Mn", "4j", 0, 0.1759, 0.5], ["Sn", "2c", 0.5, 0, 0.5]], "relaxed_in": "r²SCAN", "starting_structure": "a calculated one from the Alexandria database"}, "ground_state": {"method": "r²SCAN", "program": "dft", "energy_above_hull_meV_per_atom": 0, "magnetic_order": "antiferromagnetic"}, "notes_on_the_results": {"notes": ["The plasma frequency is 3.85 eV along a, 3.84 along c and 2.62 along b, with a root mean square of 3.49. On their own k-mesh, these sums have 0.46 states per eV and atom at the Fermi level.", "The resistivity times λ is 14.6 × 10⁻¹⁶ Ω m² along c, 15.0 along a and 25.6 along b, with a harmonic mean of 17.2."]}, "run_times": {"this_property": ["r²SCAN single point with band energies, 5 runs (12 atoms, 432 k-points, spin-polarised): from 30 s (bands at 80 k-points) to 47 s (bands at 320 k-points) on 16 vCPUs (AMD EPYC), summing to 3.4 min.", "BoltzTraP2, band interpolation and Boltzmann transport, 3 runs (12 atoms): from 6 s (16 bands, 80 irreducible k-points) to 12 s (18 bands, 486 irreducible k-points) on 4 vCPUs (Intel Xeon), summing to 24 s.", "Together these used 56 vCPU-minutes."]}}